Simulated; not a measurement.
{"formula": "Ba2CuO3", "space_group": "Immm", "property": "Bader charges", "method": {"name": "r²SCAN, with Bader's analysis of the density", "program": "our DFT code", "known_error": "In our tests on over 100 crystals, our DFT code's and VASP's mean charges of an element differed by 0.01 e in the median, and by about 0.3 e at most, in perchlorates, where our DFT code's match a calculation with all the electrons."}, "notes": ["Sites are numbered by element in the order of the structure's list, and are given only where an element's atoms differ by 0.05 e or more.", "A Bader charge is not an oxidation state: in a salt it's usually smaller, and in an alloy it also counts how the atoms share the space.", "Our own script averages the atoms' charges, and gives any maximum of the density on a bond between two like atoms of a non-metal or metalloid to those atoms.", "The remaining notes are on the crystal's structure and ground state.", "r²SCAN can choose the wrong magnetic order, or give one to a crystal that really has none."], "caution": "The crystal's structure or ground state is in some doubt; see the notes after the results.", "structure": {"cell": {"a": 3.802, "b": 4.105, "c": 13.09}, "sites": [["Ba", "4i", 0, 0, 0.3544], ["Cu", "2a", 0, 0, 0], ["O", "2d", 0.5, 0, 0.5], ["O", "4i", 0, 0, 0.1469]], "relaxed_in": "r²SCAN", "starting_structure": "a calculated one from the Materials Project"}, "values": {"mean_charges_e": {"Ba": 1.51, "Cu": 0.92, "O": -1.31}, "charges_of_unlike_sites_e": {"O1": -1.25, "O2": -1.34}, "mean_basin_volumes_Å3": {"Ba": 23.5, "Cu": 12.8, "O": 14.1}}, "ground_state": {"method": "r²SCAN", "program": "our DFT code", "energy_above_hull_meV_per_atom": 0, "magnetic_order": "antiferromagnetic"}, "notes_on_the_results": {"notes": ["The remaining notes are on the crystal's structure and ground state.", "Without a U, the gap in r²SCAN of a compound with moments on an open d shell can be several times too narrow."]}, "run_times": {"this_property": ["Our DFT code, r²SCAN single point with Bader charges (12 atoms, 200 k-points, spin-polarised): 32 s on 16 vCPUs (AMD EPYC)."]}}